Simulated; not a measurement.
{"formula": "Rh2AuAl", "space_group": "P4/mmm", "property": "Bader charges", "method": {"name": "r²SCAN, with Bader's analysis of the density", "program": "our DFT code", "known_error": "In our tests on over 100 crystals, our DFT code's and VASP's mean charges of an element differed by 0.01 e in the median, and by about 0.3 e at most, in perchlorates, where our DFT code's match a calculation with all the electrons."}, "notes": ["A Bader charge is not an oxidation state: in a salt it's usually smaller, and in an alloy it also counts how the atoms share the space.", "Our own script averages the atoms' charges, and gives any maximum of the density on a bond between two like atoms of a non-metal or metalloid to those atoms.", "Electrons between the atoms, as in an electride, count as an atom's unless the density has a maximum there.", "The values leave out spin–orbit coupling."], "structure": {"cell": {"a": 2.916, "c": 6.828}, "sites": [["Rh", "2g", 0, 0, 0.2863], ["Au", "1c", 0.5, 0.5, 0], ["Al", "1d", 0.5, 0.5, 0.5]], "relaxed_in": "r²SCAN", "starting_structure": "a calculated one from the Alexandria database"}, "values": {"mean_charges_e": {"Rh": -0.98, "Au": -0.18, "Al": 2.14}, "mean_basin_volumes_Å3": {"Rh": 17.9, "Au": 17.5, "Al": 4.7}}, "ground_state": {"method": "r²SCAN", "program": "our DFT code", "energy_above_hull_meV_per_atom": 89, "magnetic_order": "none"}, "run_times": {"this_property": ["Our DFT code, r²SCAN single point with Bader charges (4 atoms, 3,584 k-points): 29 s on 4 vCPUs (Intel Xeon)."]}}